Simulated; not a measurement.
{"property": "adsorption energy", "adsorbate": "SiH2(NMe2)2", "adsorbate_name": "bis(dimethylamino)silane", "adsorbate_formula": "C4H14N2Si", "surface": "Ru(0001), with a quarter layer of O in hcp hollows (2×2)", "series": ["Adsorption of the dimethylaminosilanes on Ru(0001), with a quarter layer of O in hcp hollows (2×2), changing the number of amino groups", "Adsorption of the disubstituted silanes, SiH2X2, on Ru(0001), with a quarter layer of O in hcp hollows (2×2), changing the group X", "Adsorption of SiH2(NMe2)2 on the metals, nitrides and oxides that meet in selective deposition, changing the surface", "Adsorption of SiH2(NMe2)2 on Ru(0001), changing how the surface is ended"], "definition": "The energy of the slab with one adsorbate, less those of the relaxed clean slab and the free adsorbate, so that a negative one means binding. It has no zero-point, thermal or spin–orbit term.", "method": "Plane-wave PAW DFT, with a dipole correction and Gaussian smearing of 0.2 eV, extrapolated to none. r²SCAN+rVV10 relaxed the slabs at a cutoff of 570 eV with a shifted 2×2 mesh, and their energies are single points with a shifted 3×3 mesh. rev-vdW-DF2 and vdW-DF2 each relaxed the lowest structure and its references again, with no search of its own (so a looser form may be lower in it) and with the slab scaled to its own lattice, at 510 eV (570 for vdW-DF2). The free adsorbate is in a box, at Γ with 0.01 eV of smearing, relaxed from a conformer that the learned potential OrbMol chose. The DFT code's cutoffs are the middle of a smooth edge, and its single points have its search for lower electronic states. The slab's runs have no spin.", "slab": "The slab was cut from the bulk crystal, with 4 atomic layers. The lowest 2 are held at the bulk's places. Its cell has 64 Ru and 4 O, and one adsorbate on one side, which is 0.99 per nm².", "search": "The learned potential PET-MAD with D3 and another learned potential proposed poses from 240 starts and 48 further moves. DFT took a few steps in 13 trials, and went on to relax 2. The search was for the whole molecule, and didn't look for its reactions, whose products may lie much lower. Starts were put in contact, so a barrier may lie between the gas and a structure here.", "known_errors": "This sort of face wasn't checked against measurements. On others r²SCAN+rVV10 mostly bound small adsorbates too strongly, with mean errors of 23% for atoms, radicals and CO on bare metals, 31% for other molecules there and 41% on bare conducting compounds. Against the RPA on its own structures, on Cu, Ru, Mo and TiN, r²SCAN+rVV10 bound molecules more strongly by 0.42 eV on average (44%, in 38 cases), and atoms and radicals by 0.45 eV (12%, in 17). rev-vdW-DF2 did so by 21% and 13%. In 70 random cases, two searches that were at least as thorough as this one differed by over 0.05 eV in five (by up to 1.2 eV, or about 50%), and in a sixth only one of them found a minimum with the molecule whole. So a lower structure is missed in a few per cent or more. In 25 cases, 1.3 to 2 times the area moved the energy by 0.02 eV on average (1%), and 0.19 at most. On ten metallic faces two more held layers moved CO's and O's energies by 0.06 eV on average (2%), and by 0.13 at most.", "adsorption_energy_eV": {"r²SCAN+rVV10": -2.87, "rev-vdW-DF2": -2.47, "vdW-DF2": -1.22}, "agreement": "The 3 functionals agree on the sign. They span 1.65 eV, or 57% of r²SCAN+rVV10's value.", "lower_product_from_another_start": {"about": "So in r²SCAN+rVV10 the whole adsorbate is at best metastable. The barrier to this wasn't calculated and may be high, and other products may lie lower.", "binding": "It is split into C4H12N2Si (bonded to the surface's O and Ru) and 2 × H (bonded to the surface's Ru). Within the adsorbate 2 Si–H bonds opened. Within the slab 2 Ru–O bonds opened.", "energy_from_the_same_zero_eV": {"r²SCAN+rVV10": -3.51, "rev-vdW-DF2": -3.09, "vdW-DF2": null}, "why_null": {"vdW-DF2": "It didn't keep this form in that functional. It is split into C4H13N2Si (bonded to the surface's O and Ru) and H (bonded to the surface's Ru). Within the adsorbate 1 Si–H bond opened. Within the slab 2 Ru–O bonds opened."}}, "in_r²SCAN+rVV10": {"geometry": {"about": "A bond here is a distance within 0.4 Å of the sum of two covalent radii, or 0.3 Å with H.", "binding": "Its Si is bonded to 1 O and 1 Ru of the surface; 1 of its H is bonded to 1 Ru of the surface; 2 of its N are each bonded to 1 Ru of the surface. Within the slab 2 Ru–O bonds opened.", "bonds_to_the_surface": {"adsorbate Si (which had bonds to 2 H and 2 N) to surface O (which had bonds to 3 Ru)": {"ang": [1.65], "bond_index_ICOBI": [0.78]}, "adsorbate H (which had bonds to 1 Si) to surface Ru (which had 1 O among its neighbours)": {"ang": [1.69], "bond_index_ICOBI": [0.33]}, "adsorbate N (which had bonds to 2 C and 1 Si) to surface Ru (which had 1 O among its neighbours)": {"ang": [2.17], "bond_index_ICOBI": [0.41]}, "adsorbate Si (which had bonds to 2 H and 2 N) to surface Ru (which had 1 O among its neighbours)": {"ang": [2.64], "bond_index_ICOBI": [0.23]}, "adsorbate N (which had bonds to 2 C and 1 Si) to surface Ru": {"ang": [2.24], "bond_index_ICOBI": [0.39]}}, "height_of_its_lowest_N_over_the_outermost_O_ang": 0.8, "its_most_changed_bonds_free_and_adsorbed_ang": {"Si–N": [[1.712, 1.962], [1.712, 1.936]], "Si–H": [[1.492, 1.728], [1.492, 1.504]], "C–N": [[1.448, 1.475], [1.448, 1.475], [1.446, 1.47], [1.446, 1.465]]}, "largest_move_in_the_slab_but_for_H_ang": {"O": 1.81}, "shortest_distance_to_its_periodic_images_ang": 3.5}, "parts_of_the_energy_eV": {"straining_the_slab": 2.62, "straining_the_adsorbate": 4.59, "between_its_periodic_images_without_the_slab": -0.01, "joining_the_two_in_those_shapes": -10.07}, "rVV10's_term_within_the_whole_eV": -1.01, "bader_charges_e": {"net_on_the_adsorbate's_atoms": 0.61, "at_its_closest_bonds_before_and_after": {"surface O (which had bonds to 3 Ru)": [-0.93, -1.35], "adsorbate H (which had bonds to 1 Si)": [-0.72, -0.49], "adsorbate Si (which had bonds to 2 H and 2 N)": [3.02, 2.91], "surface Ru (which had 1 O among its neighbours)": [0.24, -0.02]}}, "dipole_of_the_free_adsorbate_debye": 0.91, "work_function_clean_and_covered_eV": [5.29, 4.34], "d_band_centre_of_the_clean_site_from_the_fermi_level_eV": {"Ru": -1.81}, "structure": {"about": "In Å, from the slab's nearest atom, with z along the outward normal.", "cell_ang": [[10.788, 0.0, 0.0], [-5.394, 9.343, 0.0], [0.0, 0.0, 28.0]], "adsorbate": ["Si 1.60 -0.12 0.35", "H 3.22 -0.25 -0.24", "H 1.98 -0.08 1.81", "C 2.77 -2.56 1.08", "N 1.60 -2.06 0.35", "C 0.42 -2.55 1.09", "H 3.70 -2.18 0.65", "H 2.71 -2.24 2.12", "H 2.81 -3.65 1.05", "H 0.47 -2.16 2.12", "H -0.50 -2.20 0.64", "H 0.42 -3.64 1.13", "C 0.85 2.53 1.06", "N 1.85 1.82 0.24", "C 3.17 2.23 0.71", "H 0.98 3.61 0.98", "H -0.15 2.26 0.75", "H 0.98 2.24 2.12", "H 3.99 1.77 0.12", "H 3.34 1.86 1.74", "H 3.29 3.32 0.70"], "nearest_atoms_of_the_slab": ["O 0.00 0.00 0.00", "Ru 2.95 -0.27 -1.91", "Ru 4.24 2.09 -1.97", "Ru 1.58 2.12 -1.89", "Ru 1.56 -2.52 -1.85", "O 4.29 -4.19 -0.76", "O -1.16 -4.17 -0.76", "Ru 4.28 -2.52 -1.90", "Ru -1.17 -2.51 -1.91", "Ru 0.14 -0.23 -1.97", "Ru 5.55 -0.29 -1.90", "Ru 2.82 4.40 -1.92", "Ru -1.12 2.08 -1.97", "Ru 0.30 4.38 -1.90", "Ru 2.83 -4.96 -1.87", "Ru 0.29 -4.97 -1.87", "O 6.95 0.54 -0.74", "Ru 6.95 2.18 -1.87", "Ru -2.44 -0.30 -1.91"]}}, "as_the_other_functionals_relaxed_it": {"rev-vdW-DF2": {"lattice_longer_by_percent": 0.5, "bond_from_its_Si_to_O_ang": 1.66}, "vdW-DF2": {"lattice_longer_by_percent": 3.6, "bond_from_its_Si_to_O_ang": 1.65}}, "orbital_levels_from_the_vacuum_eV": {"about": "An empty level within 1.2 eV of the vacuum is left out.", "r²SCAN+rVV10": {"free_adsorbate": {"highest_filled": -5.19}}}, "runs_below": "They are those on the slab with its adsorbate, and any that ran out of memory. The references' had like inputs, and are left out with their warnings. The first steps were stopped after six on purpose, which the DFT code can call a failure.", "run_times": ["relaxations with a learned potential, and not DFT (89 atoms): 53 s on one shared H100.", "search for poses with the learned potential PET-MAD-S 1.6.0 and D3 (89 atoms): 1,347 s on 16 vCPUs (AMD EPYC).", "r²SCAN+rVV10 first steps from several poses in the DFT code, 4 runs (89 atoms): 386 to 3,204 s each on 8 vCPUs (AMD EPYC, Intel Xeon).", "r²SCAN+rVV10 relaxation, 2 runs (89 atoms): 386 to 2,906 s each on 8 vCPUs (Intel Xeon).", "r²SCAN+rVV10 single point, 2 runs (89 atoms): 420 to 2,034 s each on 8 vCPUs (AMD EPYC, Intel Xeon).", "rev-vdW-DF2 relaxation, 2 runs (89 atoms): 202 to 279 s each on 8 vCPUs (Intel Xeon).", "rev-vdW-DF2 single point, 2 runs (89 atoms): 128 to 201 s each on 8 vCPUs (AMD EPYC, Intel Xeon).", "vdW-DF2 relaxation, 2 runs (89 atoms): 250 to 469 s each on 8 vCPUs (AMD EPYC).", "vdW-DF2 single point, 2 runs (89 atoms): 214 to 232 s each on 8 vCPUs (Intel Xeon)."]}